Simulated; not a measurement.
{"conductor": "NiSi (MnP type)", "space_group": "Pnma", "boundary": "(101) twin boundary", "disorientation_deg": 85, "guest": "Cu in place of Ni", "series": ["The resistance that guests add to the (101) twin boundary of NiSi (MnP type)", "The resistance that Cu adds to conductors' grain boundaries"], "method": "Landauer transmission at zero bias between two semi-infinite perfect crystals, from plane-wave PAW DFT in our DFT code, in r²SCAN, PBEsol and LAK (the meta-GGA of Lebeda, Aschebrock and Kümmel), all on one structure. The junction's potential comes from a slab of 212 atoms, with about 15 Å or more of each crystal, k-points that span 38 Å or more, a Gaussian smearing of 0.1 eV and no search for lower electronic states. Each crystal's potential comes from a bulk run of its own. The plane waves fade out smoothly around 480 eV in r²SCAN, 360 eV in PBEsol and 570 eV in LAK. The conductance per area, G, is averaged over the electrons' energies at 300 K, with the atoms at rest, and is summed over 670 inequivalent k-points in r²SCAN, which the program refined. With G₁ and G₂ the perfect crystals' ballistic conductances, the specific resistance is 1/G − (1/G₁ + 1/G₂)/2, a formula that takes the arriving electrons' directions to be randomised. 1 fΩ m² is 10⁻¹⁵ Ω m². Those sizes and methods are of the cell with 1.98 guests per nm². The clean boundary has the same cutoffs, in its own repeat.", "structure_found_by": "The clean boundary is flat, ordered and at 0 K. 978 trials on interatomic potentials, ranked by the learned potential PET-MAD, proposed its forms, at the crystal's own composition. r²SCAN relaxed the best in a periodic bicrystal, whose boundaries are about 13 Å apart, and this is the lowest that ended soundly, or the simplest that ties with it. It was then set between two perfect crystals at r²SCAN's lattice, which were held at the offset of that bicrystal's grains, and r²SCAN relaxed the 20 Å between them again, in a slab with about 7 Å or more of each. At 0.99 guests per nm², a learned potential proposed the guest's sites, r²SCAN relaxed 10 of them, and the lowest sound one was taken. Each denser cell starts from that site in a smaller repeat, with no new search, so it needn't be the lowest form at its coverage, and whether it would form wasn't calculated. Every cell was relaxed as a bicrystal with guests at one of its two boundaries, whose grains could part and slide, and then between perfect crystals as the clean one was. The guests are an ordered array, and not a random one. The dilute guest had no moment over 0.1 μB, so no cell has spin.", "tests": "On 15 ordered grain boundaries in 11 conductors, 25 Å of each crystal in the slab changed the resistance by at most 0.5%. Relaxing a region about 10 Å thicker around each of those boundaries changed its resistance by at most 2%. As a second code, SIESTA with TBtrans repeated 200 of our smaller ordered boundaries in PBEsol, on the same structures and by the same formula. Of those, 95 had a guest, and 183 were drawn at random. It gave no result on 2 more. Our DFT code's whole resistance differed from SIESTA's by a median 1.3%, and by at most 20%. In seven null tests, in which the guest was the host's own atom in a shaken supercell, the resistance came within 1.5% of the clean boundary's, and our margin for a real change is twice that. Without the refined run, what the guests add in the main method moved by a median 0.2% of the clean boundary's resistance, and by at most 3%, in 51 cells of 19 cases. A null test at copper's coherent twin was then 3.6% off, so without that run the margin is 7% at a boundary that reflects under a tenth.", "lab_check": "We found no usable measurement of what a known amount of an impurity adds to a boundary's resistance. On elemental metals' clean boundaries this method missed its lab check, as in earlier studies, since real polycrystals resisted up to several times as much.", "doubts": ["Some of these results are doubtful; see the notes after them."], "the_dilute_site": {"about": "In r²SCAN, PBEsol and RPBE, on r²SCAN's structures, scaled to each method's lattice, at a fixed length and at 0 K. A negative energy favours the boundary over the guest's lowest such site in the bulk. In 20 tests, twice the area moved such an energy by about 0.04 eV on average (3 to 6% of the mean size), and by 0.2 eV at most. The lab check above isn't of these energies.", "sort": "in place of Ni", "distance_from_the_boundary's_plane_A": 0.33, "segregation_energy_eV": {"r²SCAN": -0.51, "PBEsol": -0.45, "RPBE": -0.43}}, "by_coverage": [{"guests_per_nm2": 0.99, "guests'_spacing_along_their_rows_and_between_those_A": [10.1, 10.0], "doubts": ["Some of these results are doubtful; see the notes after them."], "results": {"r²SCAN": {"specific_resistance_fOhm_m2": 1.32, "conductance_per_fOhm_m2": 0.342, "perfect_crystal's_ballistic_conductance_per_fOhm_m2": 0.624, "percent_of_channels_reflected": 45.2, "program's_estimate_of_the_k_sum's_error_in_the_conductance_percent": 0.8}, "PBEsol": {"specific_resistance_fOhm_m2": 1.27, "conductance_per_fOhm_m2": 0.35, "perfect_crystal's_ballistic_conductance_per_fOhm_m2": 0.632, "percent_of_channels_reflected": 44.6, "program's_estimate_of_the_k_sum's_error_in_the_conductance_percent": 0.8}, "LAK": {"specific_resistance_fOhm_m2": 1.39, "conductance_per_fOhm_m2": 0.333, "perfect_crystal's_ballistic_conductance_per_fOhm_m2": 0.618, "percent_of_channels_reflected": 46.1, "program's_estimate_of_the_k_sum's_error_in_the_conductance_percent": 0.7}}, "clean_boundary's_specific_resistance_fOhm_m2": {"r²SCAN": 1.67, "PBEsol": 1.61, "LAK": 1.75}, "added_resistance_fOhm_m2": {"r²SCAN": -0.35, "PBEsol": -0.33, "LAK": -0.37}, "added_as_percent_of_the_clean": {"r²SCAN": -21, "PBEsol": -21, "LAK": -21}, "agreement": "All 3 methods with a value have it lower the resistance, by 21%.", "in_r²SCAN": {"guest's_neighbours_within_1.25_times_its_shortest_bonds_A": {"Si": [2.31, 2.39, 2.56, 2.57, 2.57, 2.93], "Ni": [2.54, 2.58, 2.68, 2.71]}, "widening_over_the_clean_boundary_A": 0.05, "grains'_slide_from_the_start_A": 0.01, "largest_change_in_a_distance_under_3.5_A_from_the_start_A": 0.06, "guest's_Bader_charge_e": -0.05}, "notes_on_the_results": {"doubts": ["In r²SCAN and PBEsol and LAK this cell or the clean one lacks the second, refined self-consistent run, so their difference is less sure."]}}, {"guests_per_nm2": 1.98, "guests'_spacing_along_their_rows_and_between_those_A": [6.7, 7.6], "doubts": ["Some of these results are doubtful; see the notes after them."], "results": {"r²SCAN": {"specific_resistance_fOhm_m2": 1.15, "conductance_per_fOhm_m2": 0.3638, "perfect_crystal's_ballistic_conductance_per_fOhm_m2": 0.624, "percent_of_channels_reflected": 41.7, "program's_estimate_of_the_k_sum's_error_in_the_conductance_percent": 0.5}, "PBEsol": {"specific_resistance_fOhm_m2": 1.1, "conductance_per_fOhm_m2": 0.3735, "perfect_crystal's_ballistic_conductance_per_fOhm_m2": 0.632, "percent_of_channels_reflected": 40.9, "program's_estimate_of_the_k_sum's_error_in_the_conductance_percent": 0.6}, "LAK": {"specific_resistance_fOhm_m2": 1.21, "conductance_per_fOhm_m2": 0.3539, "perfect_crystal's_ballistic_conductance_per_fOhm_m2": 0.619, "percent_of_channels_reflected": 42.8, "program's_estimate_of_the_k_sum's_error_in_the_conductance_percent": 0.6}}, "clean_boundary's_specific_resistance_fOhm_m2": {"r²SCAN": 1.67, "PBEsol": 1.61, "LAK": 1.75}, "added_resistance_fOhm_m2": {"r²SCAN": -0.53, "PBEsol": -0.51, "LAK": -0.54}, "added_as_percent_of_the_clean": {"r²SCAN": -32, "PBEsol": -32, "LAK": -31}, "agreement": "All 3 methods with a value have it lower the resistance, by 31% to 32%.", "in_r²SCAN": {"guest's_neighbours_within_1.25_times_its_shortest_bonds_A": {"Si": [2.31, 2.4, 2.6, 2.6, 2.68, 2.68], "Ni": [2.53, 2.64, 2.65, 2.69]}, "widening_over_the_clean_boundary_A": 0.07, "grains'_slide_from_the_start_A": 0.01, "largest_change_in_a_distance_under_3.5_A_from_the_start_A": 0.54, "guest's_Bader_charge_e": -0.03}, "notes_on_the_results": {"doubts": ["In r²SCAN and PBEsol and LAK this cell or the clean one lacks the second, refined self-consistent run, so their difference is less sure."]}}], "the_boundary": {"about": "In r²SCAN, for the clean boundary in the periodic bicrystal. A bond joins unlike atoms within 2.94 Å. An atom is disturbed if its neighbours lie, as a root mean square, over a tenth of the shortest bond from their places in either grain.", "lattice_constants_A": [5.111, 3.345, 5.569], "energy_J_m2": 0.573, "excess_volume_A3_per_A2": 0.15, "repeat's_area_A2": 50.6, "the_boundary's_plane_is": "a glide plane", "disturbed_atoms_per_nm2": 39.6, "net_bonds_missing_per_nm2": 7.9, "shortest_distances_A": {"bicrystal": {"Ni–Ni": 2.54, "Ni–Si": 2.23, "Si–Si": 2.62}, "bulk": {"Ni–Ni": 2.64, "Ni–Si": 2.26, "Si–Si": 2.65}}}, "structure_at_1.98_guests_per_nm2": {"guest's_place_among_the_atoms_between_counted_from_0": 39, "repeat_in_the_plane_A": [[6.6893, 0.0, 0.0], [0.0, 7.5588, 0.0]], "lower_crystal": {"fills_the_heights_below_A": 3.574, "vectors_A": [[3.3447, 0.0, 0.0], [0.0, 7.5588, 0.0], [0.0, -3.4559, 3.7655]], "atoms_A": [["Ni", 2.509, 4.361, 5.524], ["Ni", 4.181, 0.635, 5.466], ["Ni", 4.181, -0.592, 7.809], ["Ni", 2.509, 3.135, 7.866], ["Si", 2.509, 1.285, 3.888], ["Si", 4.181, 2.845, 6.307], ["Si", 4.181, 2.484, 9.444], ["Si", 2.509, 0.925, 7.025]]}, "atoms_between_A": [["Si", 2.509, 1.285, 3.889], ["Si", 5.853, 1.285, 3.89], ["Ni", 4.181, 2.861, 4.051], ["Ni", 0.836, 2.861, 4.051], ["Ni", 2.509, 6.592, 4.102], ["Ni", 5.853, 6.592, 4.101], ["Ni", 4.18, 0.636, 5.476], ["Ni", 0.836, 0.636, 5.476], ["Ni", 2.508, 4.357, 5.52], ["Ni", 5.853, 4.357, 5.522], ["Si", 4.181, 5.939, 5.675], ["Si", 0.835, 5.939, 5.675], ["Si", 4.179, 2.847, 6.318], ["Si", 0.837, 2.847, 6.318], ["Si", 5.853, 0.92, 7.045], ["Si", 2.508, 0.919, 7.048], ["Si", 5.853, 5.381, 7.646], ["Si", 2.508, 5.385, 7.638], ["Ni", 4.182, 6.963, 7.808], ["Ni", 0.834, 6.963, 7.808], ["Ni", 5.853, 3.124, 7.879], ["Ni", 2.508, 3.125, 7.881], ["Ni", 0.846, 4.752, 9.191], ["Ni", 4.171, 4.752, 9.191], ["Ni", 5.853, 0.914, 9.307], ["Ni", 2.508, 0.913, 9.309], ["Si", 4.182, 2.473, 9.478], ["Si", 0.834, 2.474, 9.478], ["Si", 0.826, 6.959, 10.076], ["Si", 4.19, 6.96, 10.076], ["Si", 5.853, 5.059, 10.723], ["Si", 2.508, 5.059, 10.767], ["Ni", 0.828, 3.565, 11.456], ["Ni", 4.188, 3.564, 11.455], ["Si", 5.853, 1.962, 11.533], ["Si", 2.508, 1.987, 11.533], ["Ni", 2.508, 7.243, 11.599], ["Ni", 5.853, 7.204, 11.645], ["Ni", 2.509, 4.974, 13.011], ["Cu", 5.85, 4.893, 13.026], ["Si", 4.132, 6.838, 13.132], ["Si", 0.884, 6.835, 13.132], ["Si", 4.159, 2.894, 13.576], ["Si", 0.859, 2.895, 13.577], ["Ni", 5.854, 1.159, 13.716], ["Ni", 2.508, 1.151, 13.72], ["Ni", 5.853, 3.432, 15.094], ["Ni", 2.509, 3.435, 15.095], ["Si", 2.509, 5.746, 15.188], ["Si", 5.854, 5.737, 15.271], ["Ni", 4.191, 7.333, 15.277], ["Ni", 0.827, 7.333, 15.278], ["Si", 2.509, 1.266, 15.971], ["Si", 5.854, 1.278, 15.975], ["Si", 0.838, 3.174, 16.648], ["Si", 4.18, 3.174, 16.648], ["Si", 4.177, 6.245, 17.259], ["Si", 0.841, 6.245, 17.259], ["Ni", 2.509, 4.68, 17.419], ["Ni", 5.854, 4.676, 17.43], ["Ni", 4.178, 0.968, 17.537], ["Ni", 0.84, 0.968, 17.537], ["Ni", 2.509, 6.895, 18.853], ["Ni", 5.854, 6.896, 18.855], ["Ni", 0.836, 3.177, 18.92], ["Ni", 4.182, 3.177, 18.92], ["Si", 2.509, 1.598, 19.086], ["Si", 5.854, 1.595, 19.084], ["Si", 2.509, 4.69, 19.684], ["Si", 5.854, 4.69, 19.691], ["Si", 0.836, 6.617, 20.414], ["Si", 4.182, 6.617, 20.414], ["Si", 0.837, 2.151, 21.054], ["Si", 4.181, 2.151, 21.054], ["Ni", 5.854, 0.571, 21.209], ["Ni", 2.509, 0.57, 21.207], ["Ni", 0.838, 4.406, 21.256], ["Ni", 4.18, 4.406, 21.256], ["Ni", 5.854, 2.803, 22.628], ["Ni", 2.509, 2.803, 22.628], ["Ni", 0.837, 6.632, 22.681], ["Ni", 4.181, 6.632, 22.681], ["Si", 5.854, 5.056, 22.842], ["Si", 2.509, 5.055, 22.842]], "upper_crystal": {"fills_the_heights_above_A": 23.157, "vectors_A": [[-3.3447, 0.0, 0.0], [0.0, -7.5588, 0.0], [0.0, 3.4559, 3.7655]], "atoms_A": [["Ni", 7.526, 3.179, 18.922], ["Ni", 5.854, 6.906, 18.864], ["Ni", 5.854, 8.132, 21.207], ["Ni", 7.526, 4.406, 21.265], ["Si", 7.526, 6.255, 17.286], ["Si", 5.854, 4.696, 19.705], ["Si", 5.854, 5.056, 22.843], ["Si", 7.526, 6.616, 20.424]]}}, "notes_on_the_results": {"doubts": ["Few or none of the search's random starts led straight to this form, so a lower one may well exist."]}, "run_times": ["r²SCAN relaxation between two leads, in our DFT code (148 atoms): 13 s on one H200.", "r²SCAN relaxation of a bicrystal and its third vector, in our DFT code, 4 runs (112 to 224 atoms): 32 to 288 s each on 32 vCPUs (AMD EPYC, Intel Xeon).", "r²SCAN relaxation between two leads, in our DFT code, 2 runs (148 to 296 atoms): 292 to 778 s each on 32 vCPUs (AMD EPYC, Intel Xeon).", "r²SCAN transmission in our DFT code (424 atoms): 641 s on one H100.", "PBEsol transmission in our DFT code (424 atoms): 482 s on one H100.", "LAK transmission in our DFT code (424 atoms): 822 s on one H100.", "r²SCAN transmission in our DFT code, 2 runs (212 atoms): 3,014 to 3,389 s each on 32 vCPUs (Intel Xeon).", "PBEsol transmission in our DFT code, 2 runs (212 atoms): 2,212 to 3,132 s each on 32 vCPUs (AMD EPYC, AMD EPYC 9755).", "LAK transmission in our DFT code, 2 runs (212 atoms): 4,368 to 14,926 s each on 32 vCPUs (AMD EPYC 9755, Intel Xeon)."]}